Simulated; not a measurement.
{"formula": "Ba2Au3GaAl4", "space_group": "P-4m2", "property": "electric field gradients and quadrupole couplings", "method": {"name": "r²SCAN", "program": "dft", "known_error": "These runs use's own PAW data, which differ from the ground state's."}, "notes": ["The gradients are for atoms at rest. Vzz is the tensor's principal value of largest size. A coupling is the size of eQVzz/h, for the isotope's tabulated quadrupole moment Q (Stone, IAEA, INDC(NDS)-0833, 2021). A site's number counts its element's sites in the structure's order.", "Spin–orbit coupling is left out, which can move the gradients at and beside Au. In our tests it moved some heavy elements' by next to nothing, and Bi's in Bi₂Se₃ by over half.", "At Ba, Ga, Al1, Al2 and Al3, a coarser mesh of k-points may change the gradient by up to a quarter, or by 0.04 × 10²¹ V/m² where it is small."], "caution": "Some of these results are doubtful; see the notes after them.", "values": {"sites": {"Ba": {"Vzz_1e21_V_per_m2": 4.15, "asymmetry": 0.51, "isotope": "137Ba", "quadrupole_coupling_size_MHz": 23.7, "highest_NQR_line_MHz": 12.4}, "Au1": {"Vzz_1e21_V_per_m2": -2.74, "asymmetry": 0.0, "Vzz_axis": "along c", "isotope": "197Au", "quadrupole_coupling_size_MHz": 36.2, "highest_NQR_line_MHz": 18.1}, "Au2": {"Vzz_1e21_V_per_m2": -1.47, "asymmetry": 0.51, "Vzz_axis": "along c (towards a neighbouring Al)", "isotope": "197Au", "quadrupole_coupling_size_MHz": 19.5, "highest_NQR_line_MHz": 10.1}, "Ga": {"Vzz_1e21_V_per_m2": -7.5, "asymmetry": 0.0, "isotope": "69Ga", "quadrupole_coupling_size_MHz": 31.0, "highest_NQR_line_MHz": 15.5}, "Al1": {"Vzz_1e21_V_per_m2": -0.19, "asymmetry": 0.0, "isotope": "27Al", "quadrupole_coupling_size_MHz": 0.675, "highest_NQR_line_MHz": 0.202}, "Al2": {"Vzz_1e21_V_per_m2": 0.09, "asymmetry": 0.0, "isotope": "27Al", "quadrupole_coupling_size_MHz": 0.313, "highest_NQR_line_MHz": 0.094}, "Al3": {"Vzz_1e21_V_per_m2": 0.21, "asymmetry": 0.85, "isotope": "27Al", "quadrupole_coupling_size_MHz": 0.762, "highest_NQR_line_MHz": 0.207}}}, "structure": {"cell": {"a": 4.578, "c": 10.811}, "sites": [["Ba", "2g", 0, 0.5, 0.2477], ["Au", "1a", 0, 0, 0], ["Au", "2g", 0, 0.5, 0.6227], ["Ga", "1b", 0.5, 0.5, 0], ["Al", "1c", 0.5, 0.5, 0.5], ["Al", "1d", 0, 0, 0.5], ["Al", "2g", 0, 0.5, 0.8707]], "relaxed_in": "r²SCAN", "starting_structure": "a calculated one from the Alexandria database"}, "ground_state": {"method": "r²SCAN", "program": "dft", "energy_above_hull_meV_per_atom": 33, "magnetic_order": "none"}, "notes_on_the_results": {"notes": ["At Au1, a coarser mesh of k-points changes the gradient by 13%.", "At Au2, a coarser mesh of k-points changes the gradient by 12%.", "By Löwdin's projections in the DFT code, Au1's d orbitals hold 9.60 electrons, and dxy + dx²−y² − (dxz + dyz)/2 − dz² is 0.00, with z along the axis of Vzz; Au2's d orbitals hold 9.56 electrons, and dxy + dx²−y² − (dxz + dyz)/2 − dz² is −0.01, with z along the axis of Vzz. These counts move charge from anions to cations, so they compare only between sites with like neighbours, and to about 0.03 electron. A positive imbalance makes Vzz more positive, but uneven p orbitals, which aren't counted, often outweigh it.", "The gradient at Au1 and Au2 is less sure than the known error says. Those of linear gold(I) were 11 to 38% too small, and those of square-planar gold(III) up to 1.9 mm/s off, most of all where the measured one is near zero.", "Where the asymmetry is near 1, Vzz's sign and axis say little."]}, "run_times": {"this_property": ["r²SCAN single point with electric field gradients (10 atoms, 1,690 k-points): 57 s on 4 vCPUs (Intel Xeon).", "r²SCAN single point with electric field gradients on a coarser k-mesh as a check (10 atoms, 784 k-points): 2.4 min on 4 vCPUs (Intel Xeon).", "r²SCAN single point (10 atoms, 384 k-points): 29 s on 4 vCPUs (AMD EPYC).", "Together these used 15 vCPU-minutes."]}}